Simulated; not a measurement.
{"series": "recombinative desorption, as the site's atoms change (reaction: H* + H* → H₂(g); crystal: Ge; face: (001)-2×1; cover of the other sites: none; site: facing atoms of two dimer rows)", "what_changes": "the site's atoms", "about": "These values are gathered from the members' own records, and the series may have further members that aren't given here. A pair of members is compared in the methods that have both. The methods disagree on it if two put it in opposite orders, each by more than any stated margin, and it's otherwise too close to tell if one is within that margin. Signs are counted likewise. A percentage is null where the mean size is within the margin. Agreement between methods doesn't show that they're right.", "quantities": [{"quantity": "the barrier from the lowest earlier minimum on the surface to the saddle, in eV", "methods_and_checks": ["Plane-wave PAW DFT on slabs in the DFT code, with no zero-point terms. A learned potential proposed the structures, r²SCAN+rVV10 converged them, and any other method is a single point on those. This sort of step missed our check against measurements. Against 6 measured barriers to the desorption of H₂ from Si, Ge and diamond, and of HCl and HBr from Ge, with zero-point terms added and the lowest of our mechanisms for each, r²SCAN+rVV10 was off by 0.33 eV on average (15% of their mean size), and too high in 4. On the same structures the error was 0.34 eV (15%) in HSE06-D3(BJ), 0.43 eV (19%) in rev-vdW-DF2, 0.49 eV (21%) in RPBE. Of 8 differences over 0.3 eV between those cases, r²SCAN+rVV10 had the right sign in 8, and was off by 0.63 eV (39%) on average. Most of the references rest on desorption peaks with an assumed prefactor, and are uncertain by about 15%. The largest misses, on diamond, are each for one mechanism. RPBE has no dispersion term, so can put a state that dispersion binds, as it does a large adsorbed molecule, far too high. The methods' agreement is therefore also counted without it."], "members": [{"member": "at facing atoms of two dimer rows (Ge–H and Ge–H)", "r²SCAN+rVV10": 1.86, "HSE06-D3(BJ)": 1.9, "rev-vdW-DF2": 1.49, "RPBE": 1.56}, {"member": "at facing atoms of two dimer rows (Ge–H and Sn–H)", "r²SCAN+rVV10": 1.5, "HSE06-D3(BJ)": 1.59, "rev-vdW-DF2": 1.2, "RPBE": 1.27}], "agreement": {"margin": 0.03, "all methods but RPBE": {"on_each_member's_sign": {"agree": 2, "disagree": 0}, "on_each_pair's_order": {"agree": 1, "disagree": 0}}, "all methods": {"on_each_member's_sign": {"agree": 2, "disagree": 0}, "on_each_pair's_order": {"agree": 1, "disagree": 0}}, "HSE06-D3(BJ) against r²SCAN+rVV10": {"on_each_member's_sign": {"agree": 2, "disagree": 0}, "on_each_pair's_order": {"agree": 1, "disagree": 0}, "mean_difference": 0.065, "mean_absolute_difference_as_percent_of_the_mean_size": 3.9, "mean_absolute_difference_in_changes_between_members_as_percent_of_their_mean_size": 13.9}, "rev-vdW-DF2 against r²SCAN+rVV10": {"on_each_member's_sign": {"agree": 2, "disagree": 0}, "on_each_pair's_order": {"agree": 1, "disagree": 0}, "mean_difference": -0.335, "mean_absolute_difference_as_percent_of_the_mean_size": 19.9, "mean_absolute_difference_in_changes_between_members_as_percent_of_their_mean_size": 19.4}, "RPBE against r²SCAN+rVV10": {"on_each_member's_sign": {"agree": 2, "disagree": 0}, "on_each_pair's_order": {"agree": 1, "disagree": 0}, "mean_difference": -0.265, "mean_absolute_difference_as_percent_of_the_mean_size": 15.8, "mean_absolute_difference_in_changes_between_members_as_percent_of_their_mean_size": 19.4}}}, {"quantity": "the largest rise on the whole way from the reactants to the products, any desorption included, in eV", "methods_and_checks": ["Plane-wave PAW DFT on slabs in the DFT code, with no zero-point terms. A learned potential proposed the structures, r²SCAN+rVV10 converged them, and any other method is a single point on those. This sort of step missed our check against measurements. Against 6 measured barriers to the desorption of H₂ from Si, Ge and diamond, and of HCl and HBr from Ge, with zero-point terms added and the lowest of our mechanisms for each, r²SCAN+rVV10 was off by 0.33 eV on average (15% of their mean size), and too high in 4. On the same structures the error was 0.34 eV (15%) in HSE06-D3(BJ), 0.43 eV (19%) in rev-vdW-DF2, 0.49 eV (21%) in RPBE. Of 8 differences over 0.3 eV between those cases, r²SCAN+rVV10 had the right sign in 8, and was off by 0.63 eV (39%) on average. Most of the references rest on desorption peaks with an assumed prefactor, and are uncertain by about 15%. The largest misses, on diamond, are each for one mechanism. RPBE has no dispersion term, so can put a state that dispersion binds, as it does a large adsorbed molecule, far too high. The methods' agreement is therefore also counted without it."], "members": [{"member": "at facing atoms of two dimer rows (Ge–H and Ge–H)", "r²SCAN+rVV10": 1.86, "HSE06-D3(BJ)": 1.9, "rev-vdW-DF2": 1.49, "RPBE": 1.56}, {"member": "at facing atoms of two dimer rows (Ge–H and Sn–H)", "r²SCAN+rVV10": 1.5, "HSE06-D3(BJ)": 1.59, "rev-vdW-DF2": 1.2, "RPBE": 1.27}], "agreement": {"margin": 0.03, "all methods but RPBE": {"on_each_member's_sign": {"agree": 2, "disagree": 0}, "on_each_pair's_order": {"agree": 1, "disagree": 0}}, "all methods": {"on_each_member's_sign": {"agree": 2, "disagree": 0}, "on_each_pair's_order": {"agree": 1, "disagree": 0}}, "HSE06-D3(BJ) against r²SCAN+rVV10": {"on_each_member's_sign": {"agree": 2, "disagree": 0}, "on_each_pair's_order": {"agree": 1, "disagree": 0}, "mean_difference": 0.065, "mean_absolute_difference_as_percent_of_the_mean_size": 3.9, "mean_absolute_difference_in_changes_between_members_as_percent_of_their_mean_size": 13.9}, "rev-vdW-DF2 against r²SCAN+rVV10": {"on_each_member's_sign": {"agree": 2, "disagree": 0}, "on_each_pair's_order": {"agree": 1, "disagree": 0}, "mean_difference": -0.335, "mean_absolute_difference_as_percent_of_the_mean_size": 19.9, "mean_absolute_difference_in_changes_between_members_as_percent_of_their_mean_size": 19.4}, "RPBE against r²SCAN+rVV10": {"on_each_member's_sign": {"agree": 2, "disagree": 0}, "on_each_pair's_order": {"agree": 1, "disagree": 0}, "mean_difference": -0.265, "mean_absolute_difference_as_percent_of_the_mean_size": 15.8, "mean_absolute_difference_in_changes_between_members_as_percent_of_their_mean_size": 19.4}}}, {"quantity": "the reaction energy, in eV", "methods_and_checks": ["Plane-wave PAW DFT on slabs in the DFT code, with no zero-point terms. A learned potential proposed the structures, r²SCAN+rVV10 converged them, and any other method is a single point on those. This sort of step missed our check against measurements. Against 6 measured barriers to the desorption of H₂ from Si, Ge and diamond, and of HCl and HBr from Ge, with zero-point terms added and the lowest of our mechanisms for each, r²SCAN+rVV10 was off by 0.33 eV on average (15% of their mean size), and too high in 4. On the same structures the error was 0.34 eV (15%) in HSE06-D3(BJ), 0.43 eV (19%) in rev-vdW-DF2, 0.49 eV (21%) in RPBE. Of 8 differences over 0.3 eV between those cases, r²SCAN+rVV10 had the right sign in 8, and was off by 0.63 eV (39%) on average. Most of the references rest on desorption peaks with an assumed prefactor, and are uncertain by about 15%. The largest misses, on diamond, are each for one mechanism. RPBE has no dispersion term, so can put a state that dispersion binds, as it does a large adsorbed molecule, far too high. The methods' agreement is therefore also counted without it."], "members": [{"member": "at facing atoms of two dimer rows (Ge–H and Ge–H)", "r²SCAN+rVV10": 0.84, "HSE06-D3(BJ)": 0.77, "rev-vdW-DF2": 0.48, "RPBE": 0.32}, {"member": "at facing atoms of two dimer rows (Ge–H and Sn–H)", "r²SCAN+rVV10": 0.48, "HSE06-D3(BJ)": 0.42, "rev-vdW-DF2": 0.15, "RPBE": -0.01}], "agreement": {"margin": 0.03, "all methods but RPBE": {"on_each_member's_sign": {"agree": 2, "disagree": 0}, "on_each_pair's_order": {"agree": 1, "disagree": 0}}, "all methods": {"on_each_member's_sign": {"agree": 1, "disagree": 0, "too_close_to_tell": 1}, "on_each_pair's_order": {"agree": 1, "disagree": 0}}, "HSE06-D3(BJ) against r²SCAN+rVV10": {"on_each_member's_sign": {"agree": 2, "disagree": 0}, "on_each_pair's_order": {"agree": 1, "disagree": 0}, "mean_difference": -0.065, "mean_absolute_difference_as_percent_of_the_mean_size": 9.8, "mean_absolute_difference_in_changes_between_members_as_percent_of_their_mean_size": 2.8}, "rev-vdW-DF2 against r²SCAN+rVV10": {"on_each_member's_sign": {"agree": 2, "disagree": 0}, "on_each_pair's_order": {"agree": 1, "disagree": 0}, "mean_difference": -0.345, "mean_absolute_difference_as_percent_of_the_mean_size": 52.3, "mean_absolute_difference_in_changes_between_members_as_percent_of_their_mean_size": 8.3}, "RPBE against r²SCAN+rVV10": {"on_each_member's_sign": {"agree": 1, "disagree": 0, "too_close_to_tell": 1}, "on_each_pair's_order": {"agree": 1, "disagree": 0}, "mean_difference": -0.505, "mean_absolute_difference_as_percent_of_the_mean_size": 76.5, "mean_absolute_difference_in_changes_between_members_as_percent_of_their_mean_size": 8.3}}}]}